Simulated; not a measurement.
{"formula": "ZnGeN2", "space_group": "Pna2_1", "property": "relaxed structure and ground state", "method": {"name": "PBEsol", "program": "VASP 6.6.1", "in_general": "The crystal is relaxed with density functional theory in VASP, a plane-wave PAW code, using PBEsol, a GGA functional, with spin. DFT starts from a learned potential's guess (PET-MAD or PET-OMat) where that lies near the starting structure, and from the starting structure too where the guess goes far. A few collinear magnetic orders are tried wherever a moment survives, and the relaxation keeps the starting symmetry unless such an order lowers it. All this is at 0 K, for perfectly ordered crystals, without zero-point energy, spin–orbit coupling, a Hubbard U or long-range dispersion forces. VASP gives the energies, forces and stresses, and our own optimiser moves the atoms and the cell, with the stress corrected for the finite cutoff."}, "structure": {"cell": {"a": 5.444, "b": 6.408, "c": 5.186}, "sites": [["Zn", "4a", 0.084, 0.1247, 0], ["Ge", "4a", 0.0772, 0.6254, 0.0003], ["N", "4a", 0.0672, 0.6112, 0.3601], ["N", "4a", 0.0968, 0.1391, 0.3911]], "relaxed_in": "PBEsol", "starting_structure": "a measured one from the Crystallography Open Database", "before_relaxation": {"space_group": "Pna2_1", "cell": {"a": 5.454, "b": 6.441, "c": 5.194}, "sites": [["Zn", "4a", 0.083, 0.12, 0], ["Ge", "4a", 0.083, 0.625, 0], ["N", "4a", 0.07, 0.615, 0.365], ["N", "4a", 0.095, 0.14, 0.385]]}}, "values": {"volume_Å3_per_atom": 11.31, "density_g_per_cm3": 6.1, "formation_energy_eV_per_atom": -0.317, "band_gap_eV": 1.83, "least_direct_gap_eV": 1.83, "magnetic_order": "none"}, "measured": ["Measured at an unlisted temperature: a = 5.454 Å, b = 6.441 Å and c = 5.194 Å (Wintenberger et al., Materials Research Bulletin 8, 1049, 1973; COD 1528213). The relaxed volume is 0.8% smaller. In the measured cell, the relaxed fractional coordinates put every atom within 0.04 Å of its measured place."], "notes_on_the_results": {"notes": ["Relaxed ZnGeN₂: space group Pna2_1, 16 atoms in the primitive cell, 11.31 Å³ per atom, 6.10 g/cm³", "Neighbours: Zn has 4 N (1 at 2.02, 2 at 2.03 and 1 at 2.04 Å) [ZnN₄ tetrahedron, angles 107 to 114°]. Ge has 4 N (2 at 1.86 and 2 at 1.87 Å) [GeN₄ tetrahedron]. N1 has 2 Ge at 1.86 and 1.87 Å and 2 Zn at 2.02 and 2.03 Å. N2 has 2 Ge at 1.86 and 1.87 Å and 2 Zn at 2.03 and 2.04 Å. The shortest Zn–Ge distance is 3.13 Å, Ge–Ge 3.16 Å and Zn–Zn 3.16 Å.", "Formation energy: −0.317 eV per atom, from hcp Zn (space group P6_3/mmc), Ge (space group Fd-3m) and N₂ molecules.", "Magnetism: no moments survive from a start with parallel spins.", "Band gap (PBEsol): 1.83 eV, direct, at Γ."]}, "run_times": {"this_calculation": ["VASP, PBEsol single point, 2 runs (16 atoms): 58 s (36 k-points, spin-polarised, light settings) and 65 s (120 k-points) on 32 vCPUs (AMD EPYC).", "The learned potential PET-OMat, finite-difference Hessian to precondition DFT's relaxation (16 atoms): 10 s on 4 vCPUs (Intel Xeon).", "VASP, PBEsol relaxation (16 atoms, 36 k-points, 3 steps): 1.7 min on 32 vCPUs (AMD EPYC).", "VASP, PBEsol single point with band energies (16 atoms, 54 k-points, bands at 97 k-points): 2.1 min on 32 vCPUs (AMD EPYC).", "Together these used 3.1 vCPU-hours."]}}